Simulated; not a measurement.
{"formula": "Ti3GeC2", "space_group": "P6_3/mmc", "property": "relaxed structure and ground state", "method": {"name": "HSEsol", "program": "dft", "in_general": "The crystal is relaxed with density functional theory in a plane-wave PAW code, using HSEsol, a hybrid of PBEsol with a quarter of exact exchange at short range, with spin. DFT starts from a learned potential's guess (PET-MAD or PET-OMat) where that lies near the starting structure, and from the starting structure too where the guess goes far. A few collinear magnetic orders are tried wherever a moment survives, and the relaxation keeps the starting symmetry unless such an order lowers it. All this is at 0 K, for perfectly ordered crystals, without zero-point energy, spin–orbit coupling, a Hubbard U or long-range dispersion forces. Here r²SCAN relaxes each crystal first and searches its magnetic orders. HSEsol then relaxes it again on a coarser k-mesh, and its energy is corrected to the usual mesh by the change that r²SCAN shows between the two. In HSE06, where we tested it, that leaves an error of about 2 meV per atom in an insulator, and up to 20 in a metal. Where both functionals give a crystal no moments and a gap of over 0.15 eV, and r²SCAN shows that the coarser mesh displaces its structure, that is corrected in the same way.", "caveats": ["HSEsol keeps HSE06's screening length, which HSE06's authors chose partly by its agreement with 13 solids' measured band gaps."]}, "notes": ["HSEsol began from r²SCAN's result, and ran on a coarser k-mesh. Its energy is corrected to the usual mesh by the change that r²SCAN shows between the two, which in a metal leaves it uncertain by 5 to 20 meV per atom."], "values": {"volume_Å3_per_atom": 11.85, "density_g_per_cm3": 5.61, "formation_energy_eV_per_atom": -1.018, "band_gap_eV": 0.0, "magnetic_order": "none"}, "structure": {"cell": {"a": 3.05, "c": 17.649}, "sites": [["Ti", "2a", 0, 0, 0], ["Ti", "4f", "1/3", "2/3", 0.1325], ["Ge", "2b", 0, 0, 0.25], ["C", "4f", "1/3", "2/3", 0.5716]], "relaxed_in": "HSEsol", "starting_structure": "a calculated one from the Materials Project", "before_relaxation": {"space_group": "P6_3/mmc", "cell": {"a": 3.092, "c": 17.814}, "sites": [["Ti", "2a", 0, 0, 0], ["Ti", "4f", "1/3", "2/3", 0.133], ["Ge", "2b", 0, 0, 0.25], ["C", "4f", "1/3", "2/3", 0.572]]}}, "notes_on_the_results": {"notes": ["Relaxed Ti₃GeC₂: space group P6_3/mmc, 12 atoms in the primitive cell, 11.85 Å³ per atom, 5.61 g/cm³", "Neighbours: Ti1 has 6 C at 2.17 Å and 12 Ti (6 at 2.93 and 6 at 3.05 Å) [TiC₆ octahedron]. Ti2 has 3 C at 2.06 Å, 3 Ge at 2.72 Å and 9 Ti (3 at 2.93 and 6 at 3.05 Å). Ge has 6 Ti at 2.72 Å and 6 Ge at 3.05 Å [anticuboctahedron]. C has 6 Ti (3 at 2.06 and 3 at 2.17 Å) [CTi₆ octahedron, angles 88 to 95°].", "Formation energy: −1.018 eV per atom, from ω-Ti (space group P6/mmm, ferrimagnetic in the lowest state that our search found in HSEsol, unlike the real metal; HSEsol puts this form 27 meV per atom lower than hcp Ti), Ge (space group Fd-3m) and graphite (space group P6_3/mmc).", "Magnetism: no moments. No lower state with moments came from a search in r²SCAN, or from a start with high spins in HSEsol.", "r²SCAN had relaxed the crystal to 12.27 Å³ per atom.", "Band gap (HSEsol): none, so it is a metal."]}, "run_times": {"this_calculation": ["r²SCAN single point, 7 runs (12 atoms): from 5 s (128 k-points) to 12 s (288 k-points, spin-polarised, light settings) on 4 vCPUs (Intel Xeon), summing to 64 s.", "r²SCAN relaxation (12 atoms, 432 k-points, 6 steps): 8 s on 16 vCPUs (AMD EPYC).", "HSEsol single point, 3 runs (12 atoms, 128 k-points): from 46 s to 92 s (spin-polarised) on 16 vCPUs, summing to 3.6 min.", "HSEsol relaxation (12 atoms, 128 k-points, 6 steps): 2.5 min on 16 vCPUs (AMD EPYC).", "Together these used 1.7 vCPU-hours."]}}